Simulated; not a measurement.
{"material": "amorphous SiO₂/largely crystalline HfO₂ with an oxide layer of 75% Ti and 25% Tb", "family": "dipole layers between amorphous silica and largely crystalline hafnia", "design": {"dopant": "Tb", "codopant": "Ti", "share": 75}, "added_cations_1e14_per_cm2": {"Tb": 1.81, "Ti": 5.44}, "method": "Learned potentials made this structure. NEP89 quenched the two films, and PET-MAD relaxed them, and then, with every mass set to 25 u, melted the middle of the stack at 5000 K, held it at 3200 K for 4.5 ps, cooled it to 1400 K in 9 ps and then to 100 K, and relaxed it. r²SCAN in our DFT code at 500 eV (PAW, Γ point, dipole correction) then relaxed it for up to 12 steps, towards 0.12 eV/Å. Atoms tagged 0 stayed where the potentials put them, and those tagged 2 moved as one body. The undoped stacks' and crystalline oxides' values were calculated beforehand in our DFT code, with the same PAW files. A threshold shift is the vacuum step of a blank, which is the same stack with a layer of HfO₂, less this stack's. The learned potential is poor for open 4f shells, so it melted Y in place of Tb, and only the DFT relaxation tells the two apart. There Tb is trivalent, with its 4f electrons held in the core, so their levels are left out of the gap.", "check_against_measurements": "This method missed its check: for six elements, differences between mean shifts were 0.32 V off, where 0.25 was allowed and predicting no change gives 0.44. That supports a large change's direction, and not its size. The other quantities are unchecked. No measured shift was compared for Tb. Measured with Ti alone, in other stacks: about +0.25 V for 1 nm of its oxide (Maeng et al., Applied Physics Letters 96, 082905, 2010).", "limits": "There is no silicon channel, gate metal or fixed charge, and the layer was put at the interface by hand. The potentials have no explicit long-range electrostatics. PET-MAD's energies favour large dipoles more than r²SCAN's do, so it probably exaggerates differences between layers. The slab's free faces can set its gap. The melt's height is fixed by an assumed volume for each oxide, which the added thickness mostly repeats.", "note": "This is one small glass. Its step scatters from glass to glass by 0.6 to 1.2 V, depending on the layer, so only the mean of many is a prediction. A state's shares are as our DFT code divides it among the atoms, and another division would give other shares.", "caution": "Some of these results are doubtful; see the notes after them.", "zero_of_the_shifts": "The blank only adds HfO₂ to HfO₂, which should shift nothing, yet its vacuum step lies 0.26 ± 0.05 V from that of the stack with no layer, for an unknown cause. So the zero of these shifts is unsure by about that much, and those from the blank were mostly more negative than the measured ones. This layer's mean shift is negative from the blank and positive from the stack with no layer, so the calculation doesn't show which way it moves a threshold.", "threshold_shift_of_all_cells_V": {"mean": -0.127, "standard_error": 0.06, "cells": 128, "mean_from_the_stack_with_no_layer": 0.138}, "r2SCAN": {"vacuum_step_hafnia_less_silica_eV": -1.641, "slab_gap_eV": 2.794, "highest_filled_state_shares": {"Si": 0.0, "O": 0.96, "Hf": 0.04, "Tb": 0.0, "Ti": 0.0}, "lowest_empty_state_shares": {"Si": 0.0, "O": 0.18, "Hf": 0.02, "Tb": 0.0, "Ti": 0.8}, "threshold_shift_V": -0.761, "largest_force_left_eV_per_angstrom": 0.105, "dopants": {"Tb": {"effective_coordination_number": 4.52, "oxygen_bond_angstrom": 2.226, "share_of_its_oxygens_on_Si": 0.5, "share_of_its_oxygens_on_Hf": 0.5}, "Ti": {"effective_coordination_number": 4.62, "oxygen_bond_angstrom": 1.888, "share_of_its_oxygens_on_Si": 0.42, "share_of_its_oxygens_on_Hf": 0.5}}, "Si_O_Si_bridges": 40, "oxygens_on_one_Si": 16, "O_O_bonds": 0}, "structure_from_the_learned_potentials": {"cell_angstrom": [10.5, 10.5, 29.0], "elements": "Si O O O O O Si Si Si O O Si O O O O Si O Si O O Si Si O O O Si O O Si O O Si Si O Si O Si O O Si Si Si O O O O O Si O O O O O O O O O Si O O O Si O Si O Si O O O Si O Hf Hf Hf O O O O O O O O O O O O Hf Hf Hf O O Hf Hf Hf O Hf Hf O Hf Hf O O O O O Hf O O O Hf Hf O Hf O O O Hf O Hf O O O O O O O O Hf O O O O O O Hf Hf Hf O Hf O O O O Tb O O O O Ti O O Tb O O O O Ti Ti O Ti O Ti O O Ti O", "tags": "11100010111010010101100000010100011110001100100101010010101101101001010122221122211221111112112221212121112211112111221221111222221221212221112211111111111111111111111", "positions_angstrom": [[9.302, 3.39, 12.688], [9.046, 5.429, 9.875], [4.396, 10.32, 9.859], [1.648, 9.165, 5.65], [3.771, 7.743, 5.272], [7.476, 1.032, 5.913], [3.551, 2.083, 12.533], [8.667, 5.42, 8.326], [8.783, 5.875, 14.607], [3.24, 0.524, 12.847], [6.22, 4.221, 10.529], [5.131, 8.196, 6.059], [7.019, 8.812, 12.923], [7.151, 5.95, 8.206], [3.136, 3.356, 7.216], [4.385, 6.014, 14.633], [9.757, 3.975, 6.304], [9.875, 7.073, 14.296], [4.71, 3.02, 7.188], [4.713, 2.374, 11.446], [1.77, 4.122, 9.567], [0.182, 9.459, 6.266], [2.316, 7.725, 5.968], [6.136, 0.165, 7.935], [9.752, 8.157, 5.929], [8.655, 4.036, 7.493], [6.038, 0.501, 6.376], [2.149, 9.477, 10.878], [9.465, 2.635, 5.499], [1.357, 3.947, 11.146], [4.958, 1.707, 6.25], [1.26, 6.576, 5.549], [10.224, 6.617, 6.114], [3.674, 9.116, 10.669], [4.18, 2.732, 13.898], [5.714, 2.712, 10.209], [9.037, 4.974, 13.204], [5.891, 5.716, 7.218], [1.317, 1.88, 8.517], [0.708, 3.971, 7.021], [5.998, 10.48, 9.529], [5.765, 5.262, 11.731], [0.189, 0.71, 8.676], [9.818, 6.382, 7.685], [7.213, 9.832, 15.378], [0.458, 9.828, 7.842], [9.933, 0.17, 5.55], [6.621, 1.352, 10.17], [9.016, 1.282, 6.267], [10.278, 3.533, 11.382], [6.062, 6.858, 6.043], [0.032, 0.363, 10.248], [9.345, 1.273, 7.887], [4.539, 5.926, 8.109], [3.634, 7.679, 9.909], [2.402, 7.455, 7.579], [6.506, 6.726, 11.469], [9.585, 5.311, 5.376], [0.588, 9.675, 11.232], [4.174, 5.534, 11.819], [4.741, 8.423, 7.63], [4.629, 8.695, 11.93], [7.179, 10.177, 13.794], [5.104, 2.772, 8.732], [6.209, 8.329, 11.629], [5.697, 9.625, 5.553], [1.774, 3.389, 8.086], [10.148, 2.586, 13.818], [5.662, 4.224, 6.618], [6.187, 4.524, 13.102], [3.788, 7.325, 8.386], [6.648, 9.161, 10.27], [4.368, 4.624, 23.288], [7.868, 9.877, 23.306], [6.118, 1.96, 22.191], [7.868, 0.845, 21.914], [2.6, 7.105, 20.086], [9.811, 0.254, 15.706], [6.12, 8.582, 23.675], [4.369, 3.371, 21.703], [7.872, 8.626, 21.721], [9.681, 1.375, 20.124], [8.67, 0.209, 13.358], [6.116, 5.772, 23.721], [6.115, 0.526, 23.727], [2.127, 10.226, 19.855], [6.146, 7.272, 19.961], [2.95, 6.012, 13.312], [4.738, 3.363, 19.443], [7.861, 8.141, 19.442], [6.295, 4.805, 16.624], [4.368, 0.844, 21.906], [8.363, 9.97, 16.964], [7.789, 3.41, 16.809], [4.368, 9.878, 23.303], [0.868, 0.845, 21.907], [0.868, 4.626, 23.293], [7.776, 1.646, 19.43], [4.37, 8.624, 21.719], [1.034, 6.798, 18.837], [7.867, 4.624, 23.291], [9.879, 7.761, 19.862], [2.618, 0.528, 23.724], [7.766, 1.374, 17.433], [10.405, 10.218, 18.098], [5.869, 1.62, 20.105], [2.62, 7.214, 22.2], [9.615, 3.332, 23.666], [9.973, 2.778, 17.073], [1.624, 5.518, 14.984], [3.783, 0.563, 19.153], [0.654, 4.406, 16.655], [9.621, 8.584, 23.677], [4.339, 7.113, 18.974], [9.144, 4.827, 15.826], [1.639, 0.838, 14.933], [7.869, 6.1, 21.908], [9.617, 1.963, 22.195], [4.442, 9.269, 18.49], [9.62, 7.215, 22.201], [2.62, 5.773, 23.721], [3.069, 2.281, 19.966], [2.718, 0.314, 17.372], [3.972, 9.874, 15.232], [7.192, 3.468, 18.754], [2.619, 3.333, 23.659], [0.864, 3.372, 21.709], [9.619, 0.528, 23.728], [2.618, 1.961, 22.189], [7.868, 3.372, 21.706], [6.9, 2.671, 15.18], [9.618, 5.773, 23.721], [0.87, 6.097, 21.907], [4.969, 7.466, 16.92], [0.869, 8.623, 21.719], [0.789, 1.133, 16.829], [0.868, 9.879, 23.302], [6.119, 7.215, 22.199], [6.117, 3.33, 23.66], [0.27, 10.094, 20.071], [0.272, 6.714, 16.884], [0.98, 4.905, 18.535], [4.37, 6.097, 21.902], [2.618, 8.585, 23.673], [9.853, 6.368, 11.512], [6.106, 0.805, 13.403], [1.99, 2.889, 16.536], [1.406, 5.411, 11.889], [7.9, 2.692, 12.443], [3.453, 8.953, 16.838], [2.584, 7.522, 17.692], [10.219, 8.365, 11.112], [3.794, 1.771, 15.858], [4.609, 2.09, 17.875], [0.715, 10.147, 12.819], [2.253, 7.854, 13.578], [7.772, 10.054, 19.144], [10.231, 0.756, 13.959], [6.347, 2.697, 13.505], [7.356, 6.546, 14.789], [0.938, 7.252, 15.289], [4.338, 5.155, 18.855], [5.777, 6.243, 15.744], [2.241, 2.869, 11.971], [8.126, 8.056, 17.535], [2.514, 9.792, 14.058], [1.716, 8.891, 15.748]]}, "structure_after_r2SCAN": {"cell_angstrom": [10.5, 10.5, 29.0], "elements": "Si O O O O O Si Si Si O O Si O O O O Si O Si O O Si Si O O O Si O O Si O O Si Si O Si O Si O O Si Si Si O O O O O Si O O O O O O O O O Si O O O Si O Si O Si O O O Si O Hf Hf Hf O O O O O O O O O O O O Hf Hf Hf O O Hf Hf Hf O Hf Hf O Hf Hf O O O O O Hf O O O Hf Hf O Hf O O O Hf O Hf O O O O O O O O Hf O O O O O O Hf Hf Hf O Hf O O O O Tb O O O O Ti O O Tb O O O O Ti Ti O Ti O Ti O O Ti O", "tags": "11100010111010010101100000010100011110001100100101010010101101101001010122221122211221111112112221212121112211112111221221111222221221212221112211111111111111111111111", "positions_angstrom": [[9.399, 3.496, 12.684], [9.057, 5.421, 9.87], [4.468, 10.37, 9.881], [1.648, 9.165, 5.65], [3.771, 7.743, 5.272], [7.476, 1.032, 5.913], [3.661, 2.182, 12.481], [8.667, 5.42, 8.326], [8.911, 6.029, 14.565], [3.372, 0.623, 12.794], [6.311, 4.292, 10.462], [5.131, 8.196, 6.059], [7.077, 8.931, 12.919], [7.151, 5.95, 8.206], [3.136, 3.356, 7.216], [4.535, 6.135, 14.59], [9.757, 3.975, 6.304], [10.016, 7.203, 14.237], [4.71, 3.02, 7.188], [4.834, 2.461, 11.417], [1.815, 4.163, 9.537], [0.182, 9.459, 6.266], [2.316, 7.725, 5.968], [6.136, 0.165, 7.935], [9.752, 8.157, 5.929], [8.655, 4.036, 7.493], [6.038, 0.501, 6.376], [2.223, 9.558, 10.858], [9.465, 2.635, 5.499], [1.453, 4.018, 11.124], [4.958, 1.707, 6.25], [1.26, 6.576, 5.549], [10.224, 6.617, 6.114], [3.739, 9.152, 10.656], [4.265, 2.89, 13.822], [5.811, 2.777, 10.163], [9.137, 5.08, 13.19], [5.891, 5.716, 7.218], [1.317, 1.88, 8.517], [0.708, 3.971, 7.021], [6.062, 10.538, 9.53], [5.879, 5.346, 11.662], [0.189, 0.71, 8.676], [9.818, 6.382, 7.685], [7.338, 9.98, 15.369], [0.458, 9.828, 7.842], [9.933, 0.17, 5.55], [6.714, 1.416, 10.128], [9.016, 1.282, 6.267], [10.372, 3.64, 11.379], [6.062, 6.858, 6.043], [0.053, 0.4, 10.258], [9.345, 1.273, 7.887], [4.539, 5.926, 8.109], [3.645, 7.716, 9.904], [2.402, 7.455, 7.579], [6.626, 6.813, 11.444], [9.585, 5.311, 5.376], [0.667, 9.735, 11.23], [4.29, 5.607, 11.768], [4.741, 8.423, 7.63], [4.705, 8.714, 11.906], [7.278, 10.297, 13.78], [5.104, 2.772, 8.732], [6.3, 8.407, 11.62], [5.697, 9.625, 5.553], [1.774, 3.389, 8.086], [10.253, 2.705, 13.815], [5.662, 4.224, 6.618], [6.318, 4.631, 13.038], [3.788, 7.325, 8.386], [6.736, 9.23, 10.262], [4.549, 4.869, 23.24], [8.049, 10.122, 23.258], [6.299, 2.205, 22.144], [8.049, 1.09, 21.866], [2.764, 7.305, 20.046], [9.95, 0.405, 15.665], [6.301, 8.827, 23.628], [4.55, 3.616, 21.655], [8.053, 8.871, 21.673], [9.86, 1.595, 20.078], [8.771, 0.318, 13.331], [6.297, 6.016, 23.673], [6.296, 0.77, 23.68], [2.298, 10.452, 19.801], [6.311, 7.513, 19.932], [3.089, 6.116, 13.272], [4.879, 3.586, 19.408], [8.044, 8.342, 19.413], [6.464, 5.018, 16.579], [4.549, 1.089, 21.858], [8.513, 10.158, 16.937], [7.953, 3.588, 16.742], [4.549, 10.123, 23.255], [1.049, 1.09, 21.859], [1.049, 4.87, 23.246], [7.96, 1.861, 19.377], [4.552, 8.868, 21.672], [1.194, 6.972, 18.791], [8.048, 4.869, 23.244], [10.065, 7.963, 19.825], [2.799, 0.773, 23.676], [7.917, 1.564, 17.385], [10.57, 10.434, 18.058], [6.055, 1.887, 20.056], [2.801, 7.459, 22.153], [9.796, 3.577, 23.619], [10.137, 2.954, 16.995], [1.768, 5.643, 14.919], [3.953, 0.784, 19.086], [0.831, 4.57, 16.609], [9.802, 8.829, 23.629], [4.505, 7.35, 18.959], [9.29, 5.013, 15.796], [1.785, 0.983, 14.871], [8.05, 6.344, 21.86], [9.798, 2.208, 22.148], [4.637, 9.496, 18.437], [9.801, 7.46, 22.154], [2.801, 6.018, 23.673], [3.234, 2.493, 19.931], [2.879, 0.506, 17.32], [4.11, 10.03, 15.185], [7.456, 3.692, 18.685], [2.8, 3.577, 23.611], [1.045, 3.617, 21.662], [9.8, 0.772, 23.68], [2.799, 2.206, 22.142], [8.049, 3.617, 21.658], [6.957, 2.84, 15.163], [9.799, 6.017, 23.674], [1.051, 6.342, 21.859], [5.086, 7.665, 16.869], [1.05, 8.868, 21.672], [0.955, 1.308, 16.754], [1.049, 10.124, 23.254], [6.3, 7.46, 22.152], [6.298, 3.575, 23.613], [0.45, 10.319, 20.029], [0.473, 6.872, 16.829], [1.178, 5.078, 18.487], [4.551, 6.342, 21.855], [2.799, 8.83, 23.626], [9.952, 6.403, 11.452], [6.201, 0.929, 13.404], [2.154, 3.057, 16.468], [1.537, 5.48, 11.861], [8.01, 2.786, 12.422], [3.634, 9.126, 16.797], [2.735, 7.764, 17.688], [10.309, 8.42, 11.126], [3.969, 1.931, 15.798], [4.76, 2.322, 17.834], [0.826, 10.224, 12.808], [2.41, 7.96, 13.543], [7.946, 10.256, 19.11], [10.34, 0.866, 13.916], [6.445, 2.822, 13.47], [7.485, 6.712, 14.713], [1.09, 7.402, 15.209], [4.556, 5.399, 18.822], [5.922, 6.43, 15.696], [2.33, 2.917, 11.911], [8.303, 8.244, 17.511], [2.642, 9.916, 14.018], [1.848, 9.044, 15.684]]}, "notes_on_the_results": {"known_limit": "Where our DFT code holds a lanthanide's 4f shell in the core, it uses pslibrary's PAW files with an added f projector. That projector was set by agreement with VASP, so a repeat in VASP isn't wholly independent. "}, "run_times": ["melt and quench of 2 cells with the learned potential PET-MAD, 64 runs (167 atoms): 2,082 to 5,155 s each on 4 vCPUs (AMD EPYC, Intel Xeon).", "r²SCAN relaxation in our DFT code, 128 runs (167 atoms): 120 to 1,335 s each on 16 vCPUs (AMD EPYC, Intel Xeon).", "HSE06 single point in our DFT code, 4 runs (167 atoms): 457 to 1,070 s each on 16 vCPUs (AMD EPYC, Intel Xeon)."]}